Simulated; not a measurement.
{"formula": "AgAu2Sn3", "space_group": "Pnma", "property": "plasma frequency and Fermi velocity", "method": {"name": "r²SCAN", "program": "The DFT code and BoltzTraP2 26.3.1", "known_error": "In our tests on 28 metals, its plasma frequencies missed the measured ones by 13% in the median and were mostly too high, most of all in the magnets Fe and FeSn, at 1.7 and 2.6 times the measured."}, "notes": ["BoltzTraP2 interpolated the bands from 3423 irreducible k-points. The sums over the Fermi surface are at 300 K, without spin–orbit coupling. The plasma frequency is Drude's, unscreened. All electrons are taken to have one mean free path λ, which isn't calculated. Correlations that make electrons heavier are left out."], "caution": "The crystal's structure or ground state is in some doubt; see the notes after the results.", "values": {"plasma_frequency_eV": 4.71, "rms_fermi_velocity_1e5_m_per_s": 7.55, "resistivity_times_mean_free_path_1e-16_ohm_m2": 17.8, "lowest_plasma_frequency_eV": 4.06, "highest_plasma_frequency_eV": 5.74, "resistivity_times_mean_free_path_along_best_axis_1e-16_ohm_m2": 12.6, "resistivity_times_mean_free_path_along_worst_axis_1e-16_ohm_m2": 22.8}, "structure": {"cell": {"a": 15.669, "b": 4.414, "c": 7.788}, "sites": [["Ag", "4c", 0.1032, 0.25, 0.0778], ["Au", "4c", 0.2959, 0.25, 0.0578], ["Au", "4c", 0.4902, 0.25, 0.7382], ["Sn", "4c", 0.0905, 0.25, 0.4605], ["Sn", "4c", 0.287, 0.25, 0.7029], ["Sn", "4c", 0.4037, 0.25, 0.3419]], "relaxed_in": "r²SCAN", "starting_structure": "a calculated one from the Alexandria database"}, "ground_state": {"method": "r²SCAN", "program": "dft", "energy_above_hull_meV_per_atom": 59, "magnetic_order": "none"}, "notes_on_the_results": {"notes": ["The plasma frequency is 5.74 eV along b, 4.15 along c and 4.06 along a, with a root mean square of 4.71. On their own k-mesh, these sums have 0.33 states per eV and atom at the Fermi level.", "The resistivity times λ is 12.6 × 10⁻¹⁶ Ω m² along b, 22.2 along c and 22.8 along a, with a harmonic mean of 17.8.", "The remaining notes are on the crystal's structure and ground state.", "The crystal's relaxation moved far from the starting structure."]}, "run_times": {"this_property": ["r²SCAN single point with band energies, 19 runs (24 atoms, 80 k-points): from 32 s (bands at 40 k-points) to 5.9 min (bands at 489 k-points) on 16 vCPUs (Intel Xeon), summing to 48 min.", "BoltzTraP2, band interpolation and Boltzmann transport, 5 runs (24 atoms): from 4 s (13 bands, 40 irreducible k-points) to 13 s (14 bands, 1,260 irreducible k-points) on 4 vCPUs, summing to 37 s.", "BoltzTraP2, band interpolation and Boltzmann transport (24 atoms, 14 bands, 3,423 irreducible k-points): 35 s on 32 vCPUs (AMD EPYC).", "Together these used 13 vCPU-hours."]}}